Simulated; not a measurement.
{"material": "amorphous Zn₆₀Ga₁₅Sn₁₄In₁₁ oxide", "family": "amorphous oxide semiconductors", "design": {"base": "Zn", "second": "Sn", "second_percent": 14, "third": "Ga", "third_percent": 15, "fourth": "In", "fourth_percent": 11}, "nominal_atomic_percent": {"Ga": 6.61, "In": 4.85, "O": 55.95, "Sn": 6.17, "Zn": 26.43}, "method": "One cell of this glass, which learned potentials quenched from the melt and DFT then relaxed. One cell's values scatter about the glass's. Springs kept the hot anions from pairing. So fast a quench leaves more disorder than a real glass has, and the composition may really crystallise or unmix. VASP then calculated the cells in r²SCAN+rVV10 at one k-point, without spin. A cell counts as relaxed if no force is over 0.15 eV/Å. A learned potential proposes how the ions follow a strain or a field, and directions in which it slides are pinned. That can leave one cell's modulus a fifth too high. The moduli are Voigt's averages, an upper bound. Neighbours are counted within 1.32 times the cation's usual distance to its three nearest anions, and their means are over the cations. The mean bond length averages each kind of bond's median. The formation energy is from the elements' crystals and molecules, whose runs had their own cutoff and k-meshes, with no correction. The electrons' responses are plain r²SCAN's. The spectrum is of independent electrons on a finer mesh, with the empty bands raised by HSE06's shift. Tauc's line is fitted where α is 30,000 to 200,000 per cm, and no gap is given where it ends well below the cells' lowest transitions. The index is at 633 nm, from ε∞ in a finite field, with that spectrum's dispersion.", "check_against_measurements": {"summary": "Against measurements on dense films and bulk glasses of oxides and oxynitrides, this method's mean error, and its root-mean-square error in a change, were: density 1% low and 5% (45 cases); Young's modulus 18% low and 21% (29 cases); index 1% high and 3% (34 cases); dielectric constant κ 3% low and 37% (76 cases); Tauc gap 13% low and 23% (31 cases, and 1 with no value). Over amorphous materials of all sorts, they were 1% high and 2% for 50 bond lengths, and 1% high and 13% for 53 coordination numbers. No formation energy or thermal conductivity was compared.", "properties": {"density": {"bar": "met", "least_change_taken_as_resolved": "12%"}, "Young's modulus": {"bar": "missed, with an error in a change of 21% (23% among films), against a bar of 11% and 64% for predicting no change", "least_change_taken_as_resolved": "26%"}, "refractive index": {"bar": "missed, with an error in a change of 4.1% among films, against a bar of 3.5% and 19% for predicting no change", "least_change_taken_as_resolved": "7%"}, "dielectric constant κ": {"bar": "missed, with an error in a change of 37% (45% among films), against a bar of 15% and 90% for predicting no change", "least_change_taken_as_resolved": "57%"}, "mean bond length": {"bar": "missed, with an error in a change of 2.7% among films, against a bar of 2% and 22% for predicting no change", "least_change_taken_as_resolved": "4%"}, "mean coordination number": {"bar": "missed, with an error in a change of 13% (15% among films), against a bar of 10% and 69% for predicting no change", "least_change_taken_as_resolved": "17%"}}}, "atoms_in_the_cell": {"Ga": 7, "In": 5, "O": 57, "Sn": 6, "Zn": 27}, "density_g_per_cm3": 6.094, "youngs_modulus_gpa": 125.525, "mean_coordination": 4.778, "mean_bond_length_angstrom": 2.02, "formation_energy_ev_per_atom": -1.735, "bulk_modulus_gpa": 126.293, "shear_modulus_gpa": 47.036, "failures": [], "structure_from_the_learned_potential": {"cubic_cell_side_angstrom": 10.685, "positions_angstrom": {"Ga": [[9.15, 8.185, 5.673], [4.039, 10.439, 3.278], [3.255, 10.29, 6.659], [8.743, 1.077, 0.769], [7.189, 6.642, 0.461], [4.429, 7.209, 6.861], [5.031, 9.268, 9.001]], "In": [[0.697, 2.734, 0.36], [9.914, 5.825, 10.466], [8.796, 4.957, 5.666], [9.212, 4.444, 2.768], [6.714, 7.067, 3.903]], "O": [[2.356, 3.285, 1.99], [3.137, 0.57, 1.781], [5.417, 6.089, 7.955], [8.404, 9.784, 6.304], [10.007, 1.866, 7.131], [0.792, 6.877, 9.055], [7.947, 4.087, 7.303], [5.576, 5.699, 0.314], [8.252, 6.973, 9.728], [5.21, 2.707, 7.834], [1.871, 6.607, 3.394], [1.011, 1.31, 4.583], [10.638, 1.232, 1.672], [9.691, 1.614, 9.976], [5.919, 10.533, 2.89], [8.439, 8.19, 3.978], [10.549, 7.448, 0.958], [4.132, 1.549, 4.086], [8.56, 0.616, 3.917], [3.077, 9.644, 4.832], [7.378, 5.068, 4.019], [6.8, 2.017, 5.201], [6.638, 7.753, 1.831], [0.278, 7.848, 5.894], [1.417, 10.066, 7.078], [4.479, 0.314, 9.338], [2.967, 6.49, 5.962], [5.669, 3.076, 2.385], [7.542, 1.179, 8.164], [10.058, 5.988, 4.011], [7.256, 3.331, 9.816], [1.525, 9.505, 0.167], [10.37, 4.084, 9.347], [4.921, 4.004, 5.605], [8.704, 9.906, 1.113], [9.619, 3.299, 4.498], [6.654, 8.908, 8.229], [8.131, 6.839, 6.404], [8.222, 2.504, 1.967], [3.755, 8.666, 7.787], [0.097, 4.977, 6.611], [6.836, 0.785, 0.325], [3.033, 1.571, 6.768], [5.083, 8.62, 0.014], [3.819, 8.66, 2.553], [1.77, 1.578, 9.622], [2.951, 6.24, 0.576], [4.799, 6.19, 3.209], [4.467, 2.943, 10.348], [2.887, 4.445, 8.338], [1.935, 4.027, 5.013], [5.471, 7.869, 5.44], [0.338, 9.403, 3.304], [5.116, 10.672, 6.473], [0.155, 4.566, 1.341], [10.047, 9.608, 8.833], [8.205, 5.264, 1.145]], "Sn": [[4.901, 1.913, 5.947], [6.856, 1.581, 3.243], [1.074, 5.976, 5.157], [4.556, 7.202, 1.412], [5.977, 1.757, 9.457], [8.844, 2.828, 8.589]], "Zn": [[1.103, 10.051, 5.018], [10.15, 1.663, 3.492], [0.477, 2.845, 5.833], [3.24, 4.492, 6.401], [1.715, 7.602, 10.657], [7.243, 6.994, 8.097], [3.99, 2.402, 1.476], [1.278, 10.419, 1.931], [0.659, 8.388, 7.819], [9.05, 9.679, 2.993], [8.449, 1.101, 5.95], [5.457, 4.433, 3.795], [6.47, 9.391, 6.207], [3.463, 7.658, 4.202], [6.066, 4.369, 7.295], [0.107, 7.502, 2.863], [4.204, 4.939, 9.782], [1.977, 5.175, 2.036], [1.055, 5.1, 8.297], [2.918, 0.136, 10.505], [3.173, 2.44, 8.556], [8.272, 10.054, 8.337], [10.125, 9.121, 10.683], [6.785, 3.835, 0.918], [0.45, 0.608, 8.384], [6.482, 9.698, 1.137], [2.397, 2.459, 3.807]]}}, "structure_relaxed_by_dft": {"cubic_cell_side_angstrom": 10.665, "positions_angstrom": {"Ga": [[9.144, 8.174, 5.658], [4.031, 10.415, 3.275], [3.241, 10.276, 6.655], [8.731, 1.074, 0.766], [7.186, 6.657, 0.459], [4.414, 7.202, 6.849], [5.022, 9.253, 8.986]], "In": [[0.705, 2.724, 0.366], [9.896, 5.813, 10.444], [8.784, 4.935, 5.65], [9.187, 4.416, 2.757], [6.708, 7.041, 3.906]], "O": [[2.345, 3.27, 1.967], [3.125, 0.569, 1.778], [5.396, 6.086, 7.962], [8.402, 9.777, 6.289], [9.991, 1.871, 7.119], [0.782, 6.86, 9.045], [7.932, 4.086, 7.291], [5.579, 5.687, 0.318], [8.255, 6.985, 9.699], [5.201, 2.709, 7.82], [1.867, 6.592, 3.375], [1.019, 1.297, 4.578], [10.619, 1.217, 1.661], [9.68, 1.612, 9.949], [5.912, 10.508, 2.892], [8.435, 8.157, 3.958], [10.531, 7.427, 0.961], [4.133, 1.553, 4.077], [8.538, 0.613, 3.903], [3.073, 9.624, 4.826], [7.363, 5.042, 4.003], [6.791, 2.022, 5.192], [6.622, 7.743, 1.847], [0.293, 7.823, 5.878], [1.402, 10.052, 7.071], [4.475, 0.324, 9.321], [2.951, 6.481, 5.951], [5.655, 3.073, 2.374], [7.527, 1.184, 8.156], [10.037, 5.955, 4.003], [7.251, 3.339, 9.8], [1.525, 9.482, 0.158], [10.353, 4.079, 9.327], [4.917, 4.006, 5.601], [8.668, 9.876, 1.098], [9.602, 3.274, 4.496], [6.642, 8.892, 8.205], [8.114, 6.82, 6.378], [8.215, 2.512, 1.966], [3.729, 8.656, 7.783], [0.101, 4.954, 6.593], [6.811, 0.803, 0.343], [3.02, 1.581, 6.756], [5.082, 8.595, 0.016], [3.791, 8.642, 2.534], [1.766, 1.579, 9.609], [2.955, 6.212, 0.557], [4.78, 6.176, 3.212], [4.461, 2.951, 10.33], [2.883, 4.442, 8.334], [1.946, 4.015, 4.994], [5.46, 7.859, 5.425], [0.328, 9.378, 3.304], [5.11, 10.659, 6.463], [0.152, 4.55, 1.335], [10.02, 9.581, 8.815], [8.198, 5.271, 1.141]], "Sn": [[4.893, 1.918, 5.94], [6.843, 1.586, 3.233], [1.081, 5.952, 5.136], [4.549, 7.182, 1.415], [5.97, 1.768, 9.444], [8.831, 2.834, 8.573]], "Zn": [[1.089, 10.02, 5.02], [10.141, 1.646, 3.484], [0.498, 2.83, 5.83], [3.238, 4.48, 6.399], [1.714, 7.584, 10.643], [7.235, 6.981, 8.077], [3.989, 2.388, 1.47], [1.274, 10.383, 1.929], [0.652, 8.366, 7.807], [9.023, 9.659, 2.98], [8.45, 1.117, 5.931], [5.429, 4.418, 3.787], [6.469, 9.386, 6.179], [3.457, 7.641, 4.192], [6.054, 4.375, 7.293], [0.085, 7.479, 2.863], [4.18, 4.95, 9.779], [1.97, 5.158, 2.031], [1.058, 5.09, 8.275], [2.911, 0.132, 10.479], [3.173, 2.439, 8.554], [8.25, 10.04, 8.322], [10.087, 9.082, 10.656], [6.746, 3.866, 0.91], [0.435, 0.605, 8.385], [6.474, 9.679, 1.136], [2.394, 2.448, 3.785]]}}, "run_times": ["melt and quench on the learned potential PET-MAD-S 1.6 (with VASP's single points, to correct its pressure), 6 runs (98 to 102 atoms): 3,189 to 4,565 s each on 16 vCPUs (AMD EPYC).", "r²SCAN+rVV10 relaxation in VASP, 6 runs (98 to 102 atoms): 796 to 4,196 s each on 16 vCPUs (AMD EPYC, Intel Xeon).", "r²SCAN response to a field in VASP, 4 runs (98 to 102 atoms): 1,627 to 2,690 s each on 16 vCPUs (AMD EPYC, Intel Xeon).", "r²SCAN+rVV10 force constants in VASP, 4 runs (98 to 102 atoms): 1,621 to 2,282 s each on 16 vCPUs (AMD EPYC, Intel Xeon).", "r²SCAN+rVV10 elastic constants in VASP, 6 runs (98 to 102 atoms): 2,303 to 3,640 s each on 16 vCPUs (AMD EPYC, Intel Xeon).", "HSE06 levels in VASP, 4 runs (98 to 102 atoms): 311 to 627 s each on 16 vCPUs (AMD EPYC).", "r²SCAN optical spectrum in VASP, 4 runs (98 to 102 atoms): 2,544 to 2,890 s each on 16 vCPUs (AMD EPYC)."]}